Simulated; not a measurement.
{"formula": "Y6Bi2As3Te", "space_group": "C2/m", "property": "relaxed structure and formation energy", "method": {"name": "r²SCAN+rVV10", "program": "dft"}, "notes": ["A learned potential took the relaxation's first steps, and DFT finished it. No distortion of lower symmetry was looked for, except any that an order of spins or orbitals brings, so the crystal may be unstable against one.", "The values with spin–orbit coupling rest on a further run, with no atom moved. All the others leave it out.", "The hull is built from a list of measured and predicted phases of these elements, in the same method. Most of those were relaxed by a learned potential and then loosely by DFT, which in a few left the potential's cell as it was.", "In our tests the cohesive energies of 22 transition metals missed by 0.4 eV per atom on average, and a compound carries its elements' errors in proportion.", "Without spin–orbit coupling, which lowers free atoms of Tl, Pb, Bi and Po, the cohesive energy is too high.", "The states at the Fermi level are averaged over about 0.1 eV.", "A label such as Y1 counts that element's sites, in the structure's order.", "The formation energy is relative to hcp Y (ferromagnetic in r²SCAN+rVV10, unlike the real metal; the moments lower that metal by about 40 meV per Y atom), rhombohedral Bi, grey As and trigonal Te.", "Our list of phases has no other structure of this formula, so none was compared."], "structure": {"cell": {"a": 18.622, "b": 4.232, "c": 8.561, "beta": 104.1}, "sites": [["Y", "4i", 0.1619, 0, 0.0956], ["Y", "4i", 0.1728, 0, 0.5716], ["Y", "4i", 0.495, 0, 0.7663], ["Bi", "4i", 0.334, 0, 0.1681], ["As", "2a", 0, 0, 0], ["As", "4i", 0.3344, 0, 0.666], ["Te", "2c", 0, 0, 0.5]], "relaxed_in": "r²SCAN+rVV10", "before_relaxation": {"source": "a calculated one from the Alexandria database", "space_group": "C2/m", "cell": {"a": 18.726, "b": 4.255, "c": 8.621, "beta": 104.31}, "sites": [["Y", "4i", 0.1613, 0, 0.0965], ["Y", "4i", 0.1725, 0, 0.57], ["Y", "4i", 0.4947, 0, 0.7662], ["Bi", "4i", 0.3337, 0, 0.1678], ["As", "2a", 0, 0, 0], ["As", "4i", 0.3342, 0, 0.6661], ["Te", "2c", 0, 0, 0.5]]}}, "values": {"formation_energy_eV_per_atom": -1.575, "energy_above_hull_meV_per_atom": 20, "cohesive_energy_eV_per_atom": 5.15, "band_gap_eV": 0.0, "states_at_fermi_level_per_eV_per_atom": 0.2, "unenhanced_sommerfeld_coefficient_mJ_per_K2_per_mol_of_atoms": 0.46, "density_g_per_cm3": 6.62, "volume_Å3_per_atom": 27.27, "magnetic_order": "none", "formation_energy_with_spin_orbit_eV_per_atom": -1.569, "band_gap_with_spin_orbit_eV": 0.0, "states_at_fermi_level_with_spin_orbit_per_eV_per_atom": 0.21, "dimensions_of_bonding": 3, "is_polar": false, "nearest_neighbours_Å": {"Y–As": 2.9, "Y–Bi": 3.1, "Y–Te": 3.13}, "neighbours": {"Y1": "3 As at 2.93 Å and 3 Bi at 3.11 Å", "Y2": "3 As at 2.92 Å, 2 Bi at 3.10 Å and 1 Te at 3.13 Å [YAs₃Te, with angles of 90, 93, 94 and 175°]", "Y3": "3 As at 2.90 Å, 1 Bi at 3.10 Å and 2 Te at 3.13 Å", "Bi": "6 Y (3 at 3.10 and 3 at 3.11 Å) [octahedron, angles 86 to 95°]", "As1 and As2": "6 Y at 2.90 to 2.93 Å [AsY₆ octahedron, angles 86 to 94°]", "Te": "6 Y at 3.13 Å [TeY₆ octahedron, angles 85 to 95°]"}, "shortest_distances_of_other_pairs_Å": {"Y–Y": 3.96}, "lowest_mixture_of_other_formulas": [{"formula": "Y4As3Te", "space_group": "P6_3/mmc", "share_of_atoms": 0.667, "formation_energy_eV_per_atom": -1.823, "structure_is_by_analogy": true}, {"formula": "YBi", "space_group": "Fm-3m", "share_of_atoms": 0.333, "formation_energy_eV_per_atom": -1.141, "structure_is_from": "the Materials Project"}], "energy_above_that_mixture_meV_per_atom": 20}, "notes_on_the_results": {"notes": ["Through its 3 As, Y1 shares edges with 3 Y, and corners with 9 Y (Y–As–Y 92 to 180°). Through its 3 As and 1 Te, Y2 shares edges with 5 Y, and corners with 10 Y (Y–As/Te–Y 92 to 180°). Through its 3 As and 2 Te, Y3 shares edges with 8 Y, and corners with 9 Y (Y–As/Te–Y 93 to 180°). That count leaves out Bi.", "No lower state came from starting with parallel spins."], "on_the_method": {"known_error": "On compounds with a large volume per atom in our tests, it missed measured formation enthalpies by 0.06 eV per atom and volumes by 1.7% on average. Its competing phases and elements may have used any of our builds. Put on one zero, their energies agreed within 0.13 meV per atom in nine of ten, but about one magnetic run in fifty ended in another state."}}, "run_times": {"relaxation_and_ground_state": ["The learned potential PET-MAD, first guess at the structure, which DFT may not use (12 atoms): 14 s on 4 vCPUs (AMD EPYC).", "r²SCAN+rVV10 single point (12 atoms, 36 k-points, spin-polarised): 21 s on 4 vCPUs (AMD EPYC).", "r²SCAN+rVV10 single point, 4 runs (12 atoms): from 7 s (108 k-points, light settings) to 17 s (288 k-points) on 16 vCPUs (AMD EPYC), summing to 46 s.", "r²SCAN+rVV10 relaxation (12 atoms, 135 k-points, 5 steps): 17 s on 16 vCPUs (AMD EPYC).", "r²SCAN+rVV10 single point with band energies (12 atoms, 135 k-points, bands at 225 k-points): 19 s on 16 vCPUs (AMD EPYC).", "r²SCAN+rVV10 single point with density of states (12 atoms, 80 k-points, 640-point k-mesh for the density of states): 17 s on 16 vCPUs (AMD EPYC).", "r²SCAN+rVV10+SOC single point with density of states (12 atoms, 80 k-points, 640-point k-mesh for the density of states): 66 s on 16 vCPUs (AMD EPYC).", "Together these used 46 vCPU-minutes."]}}